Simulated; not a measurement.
{"formula": "Ti6Pd5Au", "space_group": "Immm", "property": "Bader charges", "method": {"name": "r²SCAN, with Bader's analysis of the density", "program": "our DFT code", "known_error": "In our tests on over 100 crystals, our DFT code's and VASP's mean charges of an element differed by 0.01 e in the median, and by about 0.3 e at most, in perchlorates, where our DFT code's match a calculation with all the electrons."}, "notes": ["Sites are numbered by element in the order of the structure's list, and are given only where an element's atoms differ by 0.05 e or more.", "A Bader charge is not an oxidation state: in a salt it's usually smaller, and in an alloy it also counts how the atoms share the space.", "Our own script averages the atoms' charges, and gives any maximum of the density on a bond between two like atoms of a non-metal or metalloid to those atoms.", "Electrons between the atoms, as in an electride, count as an atom's unless the density has a maximum there.", "The values leave out spin–orbit coupling.", "The remaining notes are on the crystal's structure and ground state.", "r²SCAN can give a metal moments that are too large, or that the real one lacks, and can choose the wrong order."], "values": {"mean_charges_e": {"Ti": 1.26, "Pd": -1.21, "Au": -1.47}, "charges_of_unlike_sites_e": {"Pd1": -1.27, "Pd2": -1.25, "Pd3": -1.15}, "mean_basin_volumes_Å3": {"Ti": 10.9, "Pd": 20.0, "Au": 22.5}}, "structure": {"cell": {"a": 4, "b": 7.817, "c": 12.003}, "sites": [["Ti", "4g", 0, 0.2445, 0], ["Ti", "8l", 0, 0.2529, 0.3324], ["Pd", "2b", 0, 0.5, 0.5], ["Pd", "4i", 0, 0, 0.1675], ["Pd", "4j", 0.5, 0, 0.3331], ["Au", "2c", 0.5, 0.5, 0]], "relaxed_in": "r²SCAN", "starting_structure": "a calculated one from the Alexandria database"}, "ground_state": {"method": "r²SCAN", "program": "our DFT code", "energy_above_hull_meV_per_atom": 21, "magnetic_order": "antiferromagnetic"}, "run_times": {"this_property": ["Our DFT code, r²SCAN single point with Bader charges (24 atoms, 320 k-points, spin-polarised): 1.8 min on 16 vCPUs (AMD EPYC)."]}}